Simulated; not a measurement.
{"property": "segregation of a dopant, solute or vacancy to a planar fault", "host": "Ru", "host_structure": "fcc", "fault": "coherent twin boundary on (1 1 1)", "guest": "Mg on a site of Ru", "series": ["Guests on sites of Ru at the coherent twin boundary on (1 1 1) in fcc Ru"], "definition": "A segregation energy is that of the cell with the guest at a site, less that with it at the reference, 8.7 Å from the fault's middle. A negative one means that the fault binds the guest.", "method": "r²SCAN, with plane waves and PAW, in a fixed periodic cell of 192 sites, in which the faults lie 17 Å apart and the guest 9.3 Å from its images. The learned potential PET-MAD, which knows no charge, relaxed 15 starts, with the guest or its neighbours pushed off each site. r²SCAN relaxed every atom, from each ideal site, keeping each start's symmetry. The plane waves faded out smoothly about a cutoff of 450 eV, with Gaussian smearing of 0.2 eV, and energies are taken to zero width. It was relaxed on 4×4×1 k-points, and its energy is on 7×7×2. The DFT code's search for lower electronic states ran on each final structure, on the coarser mesh, and included magnetic ones. PBEsol and RPBE repeated the main sites as single points on r²SCAN's structures, at 360 and 360 eV. The structures were scaled by 0.996 for PBEsol and 1.012 for RPBE, which brings the pure host to that functional's own volume. There is no spin–orbit coupling, and no vibration or temperature. Neighbours are listed out to 3.27 Å, or to 1.22 times the nearest one's distance if that is more.", "known_errors": "No segregation energy has been checked directly. The changes that they imply in an intrinsic fault's energy missed their check against four measured alloys of Cu and Ag, with 5 to 10% of solute: all fell, as measured, but the median error was 75% (8 mJ/m²), and the three of Cu fell too far. Wider or longer cells, or denser k-meshes, moved the energies of ten substitutional solutes in nonmagnetic elemental metals by 0.005 eV (5%) on average, and at most by 0.02. Larger cells weren't tried in compounds. A search with three times the starts and no symmetry changed one of 13 cases drawn at random, none of them an interstitial, by over 0.01 eV. That was Ni in TiN, by 0.06, which can leave its site in several directions. A metal's expansion is an estimate, corrected by the finer mesh's stress and a guessed stiffness, and can differ by 0.05 Å from its relaxed structure's.", "doubts": ["Some of these results are doubtful; see the notes after them."], "segregation_energy_on_the_site_nearest_the_fault's_middle_eV": {"r2SCAN": 0.166, "PBEsol": 0.164, "RPBE": 0.177}, "agreement": "The methods agree on the sign. They span 0.013, or 8% of their mean size.", "lowest_site_near_the_fault": {"height_ang": -4.36, "segregation_energy_eV": {"r2SCAN": -0.118, "PBEsol": -0.117, "RPBE": -0.106}}, "sites": [{"height_ang": 0.0, "segregation_energy_eV": {"r2SCAN": 0.166, "PBEsol": 0.164, "RPBE": 0.177}, "r2SCAN": {"without_the_guest": {"stacking": "hexagonal", "neighbours_ang": "6 Ru at 2.638, 6 Ru at 2.677", "bader_charge_e": 0.01}, "neighbours_ang": "6 Ru at 2.695, 6 Ru at 2.736", "move_off_the_site_ang": 0.0, "bader_charge_e": 1.59, "segregation_on_the_coarser_mesh_eV": 0.198}}, {"height_ang": -2.14, "segregation_energy_eV": {"r2SCAN": 0.151, "PBEsol": 0.143, "RPBE": 0.149}, "r2SCAN": {"without_the_guest": {"stacking": "cubic", "neighbours_ang": "3 Ru at 2.638, 6 Ru at 2.677, 3 Ru at 2.709", "bader_charge_e": 0.0}, "neighbours_ang": "3 Ru at 2.718, 3 Ru at 2.733, 6 Ru at 2.743", "move_off_the_site_ang": 0.08, "bader_charge_e": 1.59, "segregation_on_the_coarser_mesh_eV": 0.167}}, {"height_ang": -4.36, "segregation_energy_eV": {"r2SCAN": -0.118, "PBEsol": -0.117, "RPBE": -0.106}, "r2SCAN": {"without_the_guest": {"stacking": "cubic", "neighbours_ang": "3 Ru at 2.661, 6 Ru at 2.677, 3 Ru at 2.709", "bader_charge_e": -0.01}, "neighbours_ang": "6 Ru at 2.743, 3 Ru at 2.757, 3 Ru at 2.765", "move_off_the_site_ang": 0.02, "bader_charge_e": 1.59, "segregation_on_the_coarser_mesh_eV": -0.106}}, {"height_ang": -6.53, "segregation_energy_eV": {"r2SCAN": 0.094}, "r2SCAN": {"without_the_guest": {"stacking": "cubic", "neighbours_ang": "3 Ru at 2.661, 6 Ru at 2.677, 3 Ru at 2.682", "bader_charge_e": 0.01}, "neighbours_ang": "6 Ru at 2.741, 3 Ru at 2.746, 3 Ru at 2.751", "move_off_the_site_ang": 0.01, "bader_charge_e": 1.59, "segregation_on_the_coarser_mesh_eV": 0.092}}, {"height_ang": -8.72, "role": "the reference", "stands_at_eV": 0.0, "r2SCAN": {"without_the_guest": {"stacking": "cubic", "neighbours_ang": "6 Ru at 2.677, 6 Ru at 2.682", "bader_charge_e": 0.0}, "neighbours_ang": "6 Ru at 2.743, 6 Ru at 2.755", "move_off_the_site_ang": 0.0, "bader_charge_e": 1.59}}], "change_in_the_fault's_energy_for_each_percent_of_those_sites_mJ_per_m2": {"about": "It's an estimate for dilute guests spread at random, with no segregation. One part sums the energies on the 5 atomic planes of Ru nearest the fault, and is uncertain by about 12.1, from the reference alone. The other is from the fault's own stress, as each per cent changes the lattice by +0.085%, taken as alike along all axes.", "r2SCAN": 2.7, "its_parts": {"from_the_sites": 6.0, "from_the_lattice": -3.3}}, "relaxation_volume_at_the_reference_from_the_cell's_pressure_r2SCAN_ang3": 3.4, "clean_fault_r2SCAN": {"energy_mJ_per_m2": -252, "expansion_along_the_normal_ang": -0.04, "volume_for_each_site_ang3": 13.53}, "perfect_crystal_r2SCAN": {"space_group": "Fm-3m (225)", "unstrained_cell_to_which_the_indices_refer": {"a_ang": 3.786, "b_ang": 3.786, "c_ang": 3.786, "alpha": 90.0, "beta": 90.0, "gamma": 90.0}, "bulk_modulus_at_fixed_shape_and_sites_GPa": 332}, "structures_r2SCAN": {"about": "The atoms are those nearest the guest, in Å from it, with z along the fault's normal.", "cell_ang": [[8.031, -4.636, 0.0], [0.0, 9.273, 0.0], [0.0, 0.0, 34.883]], "at_a_height_of_0.0_ang": ["Mg 0.000 0.000 0.000", "Ru 1.344 2.337 0.000", "Ru 2.695 -0.005 0.000", "Ru -1.352 -2.332 0.000", "Ru 1.352 -2.332 0.000", "Ru -2.695 -0.005 0.000", "Ru -1.344 2.337 0.000", "Ru -1.388 0.802 -2.217", "Ru -1.388 0.802 2.217", "Ru 0.000 -1.603 -2.217", "Ru 0.000 -1.603 2.217", "Ru 1.388 0.802 -2.217", "Ru 1.388 0.802 2.217", "Ru -2.663 -1.538 -2.126", "Ru -2.663 -1.538 2.126", "Ru 2.663 -1.538 -2.126", "Ru 2.663 -1.538 2.126", "Ru 0.000 3.075 -2.126", "Ru 0.000 3.075 2.126", "Ru 4.009 0.782 -2.140", "Ru 4.009 0.782 2.140", "Ru -2.682 3.081 -2.140", "Ru -2.682 3.081 2.140", "Ru -1.327 -3.863 -2.140", "Ru -1.327 -3.863 2.140", "Ru 1.327 -3.863 -2.140", "Ru 1.327 -3.863 2.140", "Ru 2.682 3.081 -2.140", "Ru 2.682 3.081 2.140", "Ru -4.009 0.782 -2.140"], "at_the_reference": ["Mg 0.000 0.000 0.000", "Ru 1.372 2.376 0.000", "Ru 2.743 0.000 0.000", "Ru -1.372 -2.376 0.000", "Ru 1.372 -2.376 0.000", "Ru -2.743 0.000 0.000", "Ru -1.372 2.376 0.000", "Ru 1.376 0.794 -2.251", "Ru -1.376 -0.794 2.251", "Ru 1.376 -0.794 2.251", "Ru 0.000 -1.589 -2.251", "Ru 0.000 1.589 2.251", "Ru -1.376 0.794 -2.251", "Ru 2.653 1.532 2.173", "Ru -2.653 -1.532 -2.173", "Ru 0.000 -3.064 2.173", "Ru 2.653 -1.532 -2.173", "Ru -2.653 1.532 2.173", "Ru 0.000 3.064 -2.173", "Ru 1.332 0.769 4.365", "Ru -1.332 -0.769 -4.365", "Ru 0.000 -1.539 4.365", "Ru 1.332 -0.769 -4.365", "Ru -1.332 0.769 4.365", "Ru 0.000 1.539 -4.365", "Ru -4.005 -0.779 2.199", "Ru 2.677 3.079 -2.199", "Ru -2.677 -3.079 2.199", "Ru 4.005 0.779 -2.199", "Ru -1.328 -3.858 -2.199"]}, "notes_on_the_results": {"doubts": ["The two farthest sites differ by 0.094 eV, or 57% of the largest energy near the fault, so the reference is that uncertain."]}, "run_times": ["r²SCAN relaxation of the perfect crystal, in the DFT code (1 atoms): 14 s on 8 vCPUs (AMD EPYC).", "r²SCAN relaxation of a fault, with single points of it and of the perfect crystal, in the DFT code (16 atoms): 452 s on 16 vCPUs (AMD EPYC).", "a search of a guest's sites and forms on the learned potential PET-MAD (192 atoms): 98 s on 16 vCPUs (AMD EPYC).", "r²SCAN runs of the wide cell without a guest, in the DFT code, 2 runs (192 atoms): 221 to 582 s each on 16 vCPUs (AMD EPYC, Intel Xeon).", "r²SCAN relaxation and single point of a guest at one site, in the DFT code, 5 runs (192 atoms): 1,066 to 2,613 s each on 32 vCPUs (AMD EPYC, AMD EPYC 9755).", "PBEsol search for the perfect crystal's volume, in the DFT code (1 atoms): 8 s on 8 vCPUs (AMD EPYC).", "PBEsol single points on r²SCAN's structures, in the DFT code, 4 runs (192 atoms): 1,061 to 5,104 s each on 16 vCPUs (AMD EPYC, Intel Xeon, Intel Xeon 6975P-C).", "RPBE search for the perfect crystal's volume, in the DFT code (1 atoms): 7 s on 8 vCPUs (AMD EPYC).", "RPBE single points on r²SCAN's structures, in the DFT code, 4 runs (192 atoms): 1,033 to 2,257 s each on 16 vCPUs (AMD EPYC 9755, Intel Xeon, Intel Xeon 6975P-C)."]}